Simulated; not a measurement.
{"formula": "MgAlB4", "space_group": "Immm", "property": "plasma frequency and Fermi velocity", "method": {"name": "r²SCAN", "program": "The DFT code and BoltzTraP2 26.3.1", "known_error": "In our tests on 28 metals, its plasma frequencies missed the measured ones by 13% in the median and were mostly too high, most of all in the magnets Fe and FeSn, at 1.7 and 2.6 times the measured."}, "notes": ["BoltzTraP2 interpolated the bands from 645 irreducible k-points. The sums over the Fermi surface are at 300 K, without spin–orbit coupling. The plasma frequency is Drude's, unscreened. All electrons are taken to have one mean free path λ, which isn't calculated. Correlations that make electrons heavier are left out."], "caution": "The crystal's structure or ground state is in some doubt; see the notes after the results.", "structure": {"cell": {"a": 3.039, "b": 5.252, "c": 6.673}, "sites": [["Mg", "2a", 0, 0, 0], ["Al", "2c", 0.5, 0.5, 0], ["B", "8l", 0, 0.3334, 0.2509]], "relaxed_in": "r²SCAN", "starting_structure": "a calculated one from the Open Quantum Materials Database"}, "values": {"plasma_frequency_eV": 6.96, "rms_fermi_velocity_1e5_m_per_s": 11.8, "resistivity_times_mean_free_path_1e-16_ohm_m2": 13.0, "lowest_plasma_frequency_eV": 6.69, "highest_plasma_frequency_eV": 7.33, "resistivity_times_mean_free_path_along_best_axis_1e-16_ohm_m2": 12.0, "resistivity_times_mean_free_path_along_worst_axis_1e-16_ohm_m2": 13.5}, "ground_state": {"method": "r²SCAN", "program": "dft", "energy_above_hull_meV_per_atom": 29, "magnetic_order": "none"}, "notes_on_the_results": {"notes": ["The plasma frequency is 7.33 eV along c, 6.85 along b and 6.69 along a, with a root mean square of 6.96. On their own k-mesh, these sums have 0.12 states per eV and atom at the Fermi level.", "The resistivity times λ is 12.0 × 10⁻¹⁶ Ω m² along c, 13.5 along a and 13.5 along b, with a harmonic mean of 13.0.", "The remaining notes are on the crystal's structure and ground state.", "The crystal lies 29 meV per atom above another structure of this formula, one from the Materials Project in space group P6/mmm."]}, "run_times": {"this_property": ["r²SCAN single point with band energies, 2 runs (6 atoms, 864 k-points): 7 s (bands at 244 k-points) and 16 s (bands at 320 k-points) on 4 vCPUs.", "r²SCAN single point with band energies (6 atoms, 864 k-points, bands at 645 k-points): 5 s on 16 vCPUs (AMD EPYC).", "BoltzTraP2, band interpolation and Boltzmann transport, 2 runs (6 atoms, 5 bands): 10 s (244 irreducible k-points) and 10 s (645 irreducible k-points) on 4 vCPUs (Intel Xeon).", "Together these used 4.2 vCPU-minutes."]}}